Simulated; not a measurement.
{"formula": "La2PdIn3", "space_group": "Pmm2", "property": "electric field gradients and quadrupole couplings", "method": {"name": "r²SCAN", "program": "our DFT code", "known_error": "In our tests on 74 crystals, 83 quadrupole couplings of various elements lay typically 10% from the measured ones, and within 25% four times in five, though small ones can be far off."}, "notes": ["The gradients are for atoms at rest. Vzz is the tensor's principal value of largest size. A coupling is the size of eQVzz/h, for the isotope's tabulated quadrupole moment Q (Stone, IAEA, INDC(NDS)-0833, 2021). A site's number counts its element's sites in the structure's order.", "Spin–orbit coupling is left out, which can move the gradients at and beside In. In our tests it moved some heavy elements' by next to nothing, and Bi's in Bi₂Se₃ by over half.", "The gradient at Pd is what is left of large parts that cancel. In our repeats of gradients over 0.3 × 10²¹ V/m² that passed our other checks, our DFT code's and VASP's sizes differed by over a quarter at 3 of 36 sites of Pd and 12 of 55 of Pt."], "caution": "Some of these results are doubtful; see the notes after them.", "structure": {"cell": {"a": 3.931, "b": 4.866, "c": 8.479}, "sites": [["La", "1a", 0, 0, 0], ["La", "1b", 0, 0.5, 0.4556], ["Pd", "1c", 0.5, 0, 0.3034], ["In", "1c", 0.5, 0, 0.6284], ["In", "1d", 0.5, 0.5, 0.1467], ["In", "1d", 0.5, 0.5, 0.8079]], "relaxed_in": "r²SCAN", "starting_structure": "a calculated one from the Alexandria database"}, "values": {"sites": {"La1": {"Vzz_1e21_V_per_m2": -2.62, "asymmetry": 0.69, "isotope": "139La", "quadrupole_coupling_size_MHz": 13.1, "highest_NQR_line_MHz": 2.66}, "La2": {"Vzz_1e21_V_per_m2": 1.22, "asymmetry": 0.37, "isotope": "139La", "quadrupole_coupling_size_MHz": 6.09, "highest_NQR_line_MHz": 1.29}, "Pd": {"Vzz_1e21_V_per_m2": 16.0, "asymmetry": 0.19, "isotope": "105Pd", "quadrupole_coupling_size_MHz": 256, "highest_NQR_line_MHz": 76.2}, "In1": {"Vzz_1e21_V_per_m2": 12.1, "asymmetry": 0.56, "Vzz_axis": "along a", "isotope": "115In", "quadrupole_coupling_size_MHz": 225, "highest_NQR_line_MHz": 36.6}, "In2": {"Vzz_1e21_V_per_m2": -13.5, "asymmetry": 0.8, "Vzz_axis": "along b", "isotope": "115In", "quadrupole_coupling_size_MHz": 252, "highest_NQR_line_MHz": 39.7}, "In3": {"Vzz_1e21_V_per_m2": 10.4, "asymmetry": 0.25, "Vzz_axis": "along a", "isotope": "115In", "quadrupole_coupling_size_MHz": 195, "highest_NQR_line_MHz": 32.3}}}, "ground_state": {"method": "r²SCAN", "program": "our DFT code", "energy_above_hull_meV_per_atom": 41, "magnetic_order": "none"}, "notes_on_the_results": {"notes": ["By Löwdin's projections, In1's p orbital along the axis of Vzz holds 0.68 electrons, and the two across it 0.78 each on average; In2's p orbital along the axis of Vzz holds 0.90 electrons, and the two across it 0.73 each on average; In3's p orbital along the axis of Vzz holds 0.70 electrons, and the two across it 0.76 each on average. These counts move charge from anions to cations, so they compare only between sites with like neighbours, and to about 0.03 electron. In our tests an imbalance of under 0.2 electron followed the gradient poorly.", "At La1, La2 and Pd, a coarser mesh of k-points may change the gradient by up to a quarter, or by 0.04 × 10²¹ V/m² where it is small.", "Where the asymmetry is near 1, Vzz's sign and axis say little."]}, "run_times": {"this_property": ["Our DFT code, r²SCAN single point with electric field gradients (6 atoms, 2,352 k-points): 30 s on 16 vCPUs (AMD EPYC).", "Our DFT code, r²SCAN single point with electric field gradients (6 atoms, 1,120 k-points): 44 s on 4 vCPUs (AMD EPYC).", "Our DFT code, r²SCAN single point (6 atoms, 504 k-points): 30 s on 4 vCPUs (AMD EPYC).", "Together these used 13 vCPU-minutes."]}}